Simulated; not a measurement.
{"title": "A matched pair for the selective deposition of HfO₂: HfCp(NMe₂)₃, with Si(nPr)(OMe)₃ as the inhibitor, on Ru(0001) and on HfO₂", "precursor": "HfCp(NMe₂)₃ [(cyclopentadienyl)tris(dimethylamido)hafnium]", "inhibitor": "Si(nPr)(OMe)₃ [trimethoxy(propyl)silane]", "co-reactant": "H₂O [water]", "series": ["Selective deposition: each precursor, after Si(nPr)(OMe)₃ [trimethoxy(propyl)silane], on two surfaces. The first is bare Ru(0001), and the second is amorphous HfO₂ with 6.7 OH per nm²", "Selective deposition: HfCp(NMe₂)₃ [(cyclopentadienyl)tris(dimethylamido)hafnium], after each inhibitor, on two surfaces. The first is bare Ru(0001), and the second is amorphous HfO₂ with 6.7 OH per nm²"], "method": "Plane-wave PAW DFT, on periodic slabs. Learned potentials quenched any glass and proposed the poses and paths, and r²SCAN+rVV10 refined the lowest, so it gives the structures, bond lengths and charges. The other functionals' energies are single points on those structures, with hybrids only where the slab has a gap. A lower pose or path may exist, and only a few sorts of first reaction were searched. On a layer those were up to three sorts at what is left of the surface, and one attack on the inhibitor.", "known_errors": "Such calculations failed our test of whether they predict a measured selectivity. A kinetic rule, which we fixed beforehand, turned their energies into a call of growth on one surface, on the other, or with no selectivity. It was right for 22 of 50 published cases (44%), where always saying “no selectivity” is right for 25. Of the 25 selective cases it got 6 and had 3 backwards, and it called 9 of the other 25 selective. Where all the functionals agreed it was right for 19 of 38. On 24 further cases it got 11, as does that same guess. This tests the slabs, the energies and that rule together, and says nothing of any one energy's accuracy. The simpler comparisons of rates that are given here weren't tested themselves, and neither they nor the methods' agreement should be read as a forecast of whether or where a film grows. Each surface is one small, ideal patch, which is taken to stay as it is. A rate is that of the most reactive site that was found, however scarce, so a face with few such sites can seem as reactive as one with many. Steps, grain boundaries, dirt, later reactions, the precursor's decomposition in the gas and the growth of nuclei are left out, so a ratio of first steps' rates isn't a film's selectivity. This method's transition states missed our check against measurements: r²SCAN+rVV10 put 18 of 19, mostly of small molecules on silicon and metals, lower against the gas than experiments do, and was off by 0.38 eV on average (76% of their mean size, or 3.7 decades in a rate at 250 °C), and rev-vdW-DF2 by 0.30 eV (59%). A second check judged r²SCAN+rVV10's mean errors by pass marks that we fixed beforehand. Its measurements are mostly of small molecules, and its desorptions mostly of weakly bound ones, near 200 K. The 55 free-energy barriers to desorption from metals were 22% off, mostly too high, which passes, but is no better than guessing one value for all (rev-vdW-DF2 was 30% off, mostly too low, and misses). Without Au and Ag r²SCAN+rVV10's error is 32%, which would miss. The 31 on bare oxides and graphite were 18% off, which passes (rev-vdW-DF2 was 29% off, and misses). The 20 prefactors of desorption were 1.5 decades off, mostly too high, which only just passes, but is no better than guessing one value for all. The 16 free-energy barriers to a first reaction on metals were 26% off, mostly too low, which misses (rev-vdW-DF2 was 26% off, mostly too low, and misses). The 14 free-energy barriers to a layer's decomposition on metals were 51% off, mostly too high, which misses, and is no better than guessing one value for all (rev-vdW-DF2 was 50% off, and misses). The worst was four times too high, in a perfect layer that left its fragments no free site, and 3 more layers gave no value. The 10 chances that a precursor reacts at a collision were 4.2 decades off, too high in 8, which misses, and is no better than guessing one value for all (rev-vdW-DF2 was 4.0 decades off, too high in 8, and misses). About half of those references are our estimates from the dose that saturates a face, whereas the calculation is for its best site. The 12 chances that H₂ or CH₄ reacts at a collision with a metal were 1.6 decades off, too high in 12, which passes (rev-vdW-DF2 was 1.0 decades off, too high in 10, and passes). The 43 full layers' densities were 27% off, which misses. On metals the outcome was right for 42 of 43 molecules that react on heating, and 18 of 27 that leave whole, which misses. Another 5 of its slowest cases hadn't ended. No rate was checked for a precursor of Mo, Ru or Hf, on a native oxide, or for any precursor on a layer.", "definitions": "Energies are electronic ones, in eV, with no zero-point term. A binding energy, a top and a reaction energy count from the surface and the molecule apart, and are negative where they lie lower. A reaction's top is its highest saddle, or what stands in for one, and its products may lie higher still. Its barrier is that top above the whole molecule's bound state, as it's given. No barrier was searched between that state and the gas or a path's start, so the desorption barrier is taken as the binding's size. A reaction's values are those of the site where its path was followed, and its product may lie lower at another. A table of the fastest reaction's rates takes each method's own fastest at each temperature. But on a layer each reaction's way in from the gas was followed too, and gives the top where it's the harder step. A layer's loss counts from the intact layer, with any co-reactant apart. It's that of one of the better-held molecules, so a weaker one may go sooner, and the last ones later. A method that has no value for it is given r²SCAN+rVV10's in the fates. Those and the uptakes are a freshly dosed layer's, before any co-reactant. A star marks what is bound to the surface, and ·H a molecule or ligand that has taken up a hydrogen.", "rates": {"about": "Rates are by transition-state theory, from each named method's energies on r²SCAN+rVV10's structures, with a value for each temperature. The spread is the range of the methods' logarithms. rev-vdW-DF2 and optB88-vdW are close kin, so their agreement shows little. Gases are ideal, with their translation, rigid rotation, symmetry number and spin. Calculated vibrations are r²SCAN+rVV10's harmonic ones, of the whole molecule and of the surface's light atoms that it engages. A small imaginary one counts as real, and any under 50 cm⁻¹ is raised to that. Estimated vibrations come from a rule of ours, which turns a gas's rigid motions into soft vibrations and is fitted to calculated ones, so their prefactors are only typical ones. On 919 calculated states, most of them outside that fit, it misses the free energy's thermal part by 12% on average (about 13-fold in a rate at 280 °C), and by far more with bulky ligands, so it's shifted to match a like calculated state where there is one. For a bulky precursor that is bonded or reacting on an insulator's layer, that shift instead comes from fits of ours to how tightly its structure is held, made on about 4,000 calculated states. With each face left out in turn, they miss those states' thermal part by 5% on average (about threefold in a rate at 250 °C). They're less sure in the most crowded states, and at a top that is no saddle. On a conductor's layer the same fits are used, and are less sure, since they were made on insulators. They're corrected there by half of their mean miss on the clean face, for that precursor or else for others. Every site is taken to cover 0.2 nm², to match the calculated one, to ignore its neighbours and to trap each molecule that strikes it while it's empty. Desorption follows from that by detailed balance. “At once” marks a constant over kT/h, about 10¹³ s⁻¹, where this theory fails and no spread is given. A reaction's rate is how fast an unreacted site is converted for good, if that were its only reaction. A product can fall back until its by-product leaves, or until a further step uses it up, which is assumed to take a second. Only the time that a site spends unreacted is counted, so a rate can exceed that step's. A layer's group that leaves as a molecule counts as lost only once it's in the gas. An H atom that splits off an arriving molecule on a metal is assumed not to return. The rate includes the wait for a molecule, so it can't exceed the collisions, and methods that all reach that limit may still differ on the barrier. Tunnelling, other conformers and a weakly bound molecule's free gliding are left out, so the spread isn't the whole error. These are single steps on an ideal face, and not rates of growth.", "celsius": [150, 250, 350], "pressures_Pa": {"precursor": 10, "inhibitor": 100, "co-reactant": 100}}, "surfaces": {"Ru(0001)": {"is": "bare Ru(0001)", "work_function_eV": {"r²SCAN+rVV10": 5.15}}, "HfO₂": {"is": "amorphous HfO₂ with 6.7 OH per nm²", "note": "This is one patch of 1.2 nm² of one glass, whose sites differ from each other and from other patches'.", "slab's_band_edges_from_the_vacuum_eV": {"r²SCAN+rVV10": {"highest_filled": -5.69, "lowest_empty": -1.4}, "HSE06-D3(BJ)": {"highest_filled": -6.39, "lowest_empty": -1.07}}}}, "precursor_on_the_clean_surfaces": {"HfO₂": {"doubts": ["Some of these results are doubtful; see the notes after them."], "whole_molecule": {"held_by": "1 bond between its Hf and the face's O, 1 bond between its N and the face's Hf and 1 hydrogen bond between its N and the face's H", "shortest_distances_Å": {"its Hf to the face's O": 2.12, "its N to the face's Hf": 2.43, "its N to the face's H": 1.7}, "its_most_stretched_bond": "Hf–N, by 14%", "bader_charge_of_the_bound_molecule_e": 0.07, "binding_energy_eV": {"r²SCAN+rVV10": -1.75, "rev-vdW-DF2": -1.42, "optB88-vdW": -1.76, "HSE06-D3(BJ)": -1.78, "ωB97M-V": -1.88, "spread": "0.46 eV (26%)"}, "vibrations": "calculated"}, "fastest_reaction_by_r²SCAN+rVV10_at_250_C": {"equation": "O–H* + HfCp(NMe₂)₃ → O–Hf(C₅H₅)(NMe₂)₂* + HNMe₂", "doubts": ["Some of these results are doubtful; see the notes after them."], "sort": "exchange of its NMe₂ with the face's O–H", "lengths_at_its_top_Å": {"O–H, parting": 1.12, "H–N, forming": 1.45, "Hf–O, forming": 2.11}, "reaction_energy_with_the_by_product_in_the_gas_eV": {"r²SCAN+rVV10": -1.68, "rev-vdW-DF2": -1.4, "optB88-vdW": -1.63, "HSE06-D3(BJ)": -1.87, "ωB97M-V": -1.83, "spread": "0.47 eV (28%)"}, "the_same_with_the_product_settled_to_a_lower_form_which_the_rates_do_not_use_eV": {"r²SCAN+rVV10": -1.89, "rev-vdW-DF2": -1.62, "optB88-vdW": -1.85, "HSE06-D3(BJ)": -2.09, "ωB97M-V": -2.02, "spread": "0.47 eV (25%)"}, "desorption_barrier_of_the_by_product_eV": {"r²SCAN+rVV10": 0.79, "rev-vdW-DF2": 0.63, "optB88-vdW": 0.79, "HSE06-D3(BJ)": 0.6, "ωB97M-V": 0.87, "spread": "0.27 eV (34%)"}, "vibrations": "calculated", "log10_prefactor_per_second_at_250_C": 12.5, "notes_on_the_results": {"doubts": ["Another proposed path, which might be lower, came to nothing in DFT."]}}, "other_reactions": [{"equation": "HfCp(NMe₂)₃ → Hf(C₅H₅)(NMe₂)₂* + NMe₂*", "doubts": ["Some of these results are doubtful; see the notes after them."], "notes_on_the_results": {"doubts": ["No barrier was found.", "At 250 °C its product mostly falls back.", "Its path starts from a shallow minimum 1.08 eV above the bound molecule in r²SCAN+rVV10, so a molecule that has settled needs at least that much.", "On its path the molecule comes near its periodic image, so the values include that contact.", "Its reaction energy is that of a lower form of the product, to which no way was calculated."]}}, {"equation": "O–H* + HfCp(NMe₂)₃ → O–Hf(NMe₂)₃* + CpH", "doubts": ["Some of these results are doubtful; see the notes after them."], "r²SCAN+rVV10": {"reaction_energy_with_the_by_product_in_the_gas_eV": -0.36, "the_same_with_the_product_settled_to_a_lower_form_which_the_rates_do_not_use_eV": -1.19}, "notes_on_the_results": {"doubts": ["On its path the molecule comes near its periodic image, so the values include that contact."]}}], "notes_on_the_results": {"doubts": ["The face has rearranged under the bound molecule, in that 1 of its Hf–O bonds parted. The binding includes that, and no barrier to it was searched for."]}}}, "inhibitor_on_the_clean_surfaces": {"Ru(0001)": {"whole_molecule": {"held_by": "2 bonds between its O and the face's Ru", "shortest_distances_Å": {"its O to the face's Ru": 2.26}, "bader_charge_of_the_bound_molecule_e": -0.05, "binding_energy_eV": {"r²SCAN+rVV10": -1.86, "rev-vdW-DF2": -1.43, "optB88-vdW": -1.58, "spread": "0.43 eV (23%)"}, "vibrations": "calculated", "desorption": {"log10_prefactor_per_second_at_250_C": 20.2, "log10_rate_constant_per_second": {"r²SCAN+rVV10": [-1.2, 2.9, 5.6], "rev-vdW-DF2": [3.9, 7.0, 9.1], "optB88-vdW": [2.1, 5.6, 7.9], "spread": [5.1, 4.1, 3.5]}}}, "fastest_reaction_by_r²SCAN+rVV10_at_250_C": {"equation": "Si(nPr)(OMe)₃ → C₆H₁₅O₃Si* + H*, by C–H scission", "doubts": ["Some of these results are doubtful; see the notes after them."], "sort": "scission of one of its C–H bonds", "lengths_at_its_top_Å": {"C–H, parting": 1.5}, "bader_charge_of_the_gas's_atoms_at_its_end_e": -0.64, "reaction_energy_eV": {"r²SCAN+rVV10": -2.33, "rev-vdW-DF2": -1.81, "optB88-vdW": -1.79, "spread": "0.54 eV (23%)"}, "vibrations": "calculated and estimated", "log10_prefactor_per_second_at_250_C": 11.0, "notes_on_the_results": {"doubts": ["By r²SCAN+rVV10 at 250 °C its H could return within a second, so its rate holds only if that H is carried off.", "Its reaction energy is that of a lower form of the product, to which no way was calculated."]}}, "other_reactions": [{"equation": "Si(nPr)(OMe)₃ → Si(nPr)(OMe)₂* + OMe*", "doubts": ["Some of these results are doubtful; see the notes after them."], "r²SCAN+rVV10": {"reaction_energy_eV": -2.34}, "notes_on_the_results": {"doubts": ["At 250 °C its product mostly falls back.", "Its reaction energy is that of a lower form of the product, to which no way was calculated."]}}]}, "HfO₂": {"whole_molecule": {"held_by": "1 bond between its O and the face's Hf and 1 hydrogen bond between its O and the face's H", "shortest_distances_Å": {"its O to the face's Hf": 2.37, "its O to the face's H": 1.99}, "bader_charge_of_the_bound_molecule_e": 0.01, "binding_energy_eV": {"r²SCAN+rVV10": -1.54, "rev-vdW-DF2": -1.2, "optB88-vdW": -1.58, "HSE06-D3(BJ)": -1.63, "ωB97M-V": -1.67, "spread": "0.47 eV (31%)"}, "vibrations": "calculated", "desorption": {"log10_prefactor_per_second_at_250_C": 20.7, "log10_rate_constant_per_second": {"r²SCAN+rVV10": [3.7, 7.0, 9.2], "rev-vdW-DF2": [7.8, 10.3, 12.0], "optB88-vdW": [3.3, 6.7, 8.9], "HSE06-D3(BJ)": [2.7, 6.2, 8.5], "ωB97M-V": [2.2, 5.7, 8.1], "spread": [5.6, 4.6, 3.9]}}}, "fastest_reaction_by_r²SCAN+rVV10_at_250_C": {"equation": "O–H* + Si(nPr)(OMe)₃ → O–Si(nPr)(OMe)₂* + MeOH", "sort": "exchange of its OMe with the face's O–H", "lengths_at_its_top_Å": {"O–H, parting": 1.24, "Si–O, parting": 1.88, "H–O, forming": 1.19, "Si–O, forming": 1.64}, "reaction_energy_with_the_by_product_in_the_gas_eV": {"r²SCAN+rVV10": -0.8, "rev-vdW-DF2": -0.69, "optB88-vdW": -0.84, "HSE06-D3(BJ)": -0.94, "ωB97M-V": -0.83, "spread": "0.25 eV (31%)"}, "the_same_with_the_product_settled_to_a_lower_form_which_the_rates_do_not_use_eV": {"r²SCAN+rVV10": -1.09, "rev-vdW-DF2": -0.87, "optB88-vdW": -1.13, "HSE06-D3(BJ)": -1.22, "ωB97M-V": -1.2, "spread": "0.35 eV (32%)"}, "desorption_barrier_of_the_by_product_eV": {"r²SCAN+rVV10": 1.14, "rev-vdW-DF2": 1.02, "optB88-vdW": 1.12, "HSE06-D3(BJ)": 1.05, "ωB97M-V": 1.12, "spread": "0.12 eV (11%)"}, "vibrations": "calculated", "log10_prefactor_per_second_at_250_C": 10.9}, "other_reactions": [{"equation": "Si(nPr)(OMe)₃ → Si(nPr)(OMe)₂* + OMe*, with further changes of bonds", "r²SCAN+rVV10": {"reaction_energy_eV": -1.93}, "notes_on_the_results": {"doubts": ["At 250 °C its product mostly falls back.", "Bonds other than its own changed too, and the energies include that.", "A path with a saddle 0.19 eV lower was passed over, for its poorer product or its other stages."]}}]}}, "inhibitor_layers": {"Ru(0001)": {"form": "a layer of SiC₆H₁₅O₃ from Si(nPr)(OMe)₃, held by C–Ru and O–Ru bonds (Si(nPr)(OMe)₃ → SiC₆H₁₅O₃* + ½ H₂)", "molecules_in_the_cell": 3, "molecules_per_nm2": 1.9, "height_Å": 6.3, "bonds_to_the_face": {"C–Ru": {"for_each_molecule": 1.0, "mean_Å": 2.18}, "O–Ru": {"for_each_molecule": 2.0, "mean_Å": 2.29}}, "share_of_the_face_hidden_from_above": 0.91, "widest_opening_from_above_Å": 1.5, "widest_opening_with_one_missing_Å": 5.5, "energy_of_adding_the_first_eV": {"r²SCAN+rVV10": -1.76, "rev-vdW-DF2": -1.34, "optB88-vdW": -1.39, "spread": "0.42 eV (24%)"}, "loss_by_heat": {"equation": "C₆H₁₅O₃Si* → C₆H₁₄O₃Si + H*", "doubts": ["Some of these results are doubtful; see the notes after them."], "note": "In r²SCAN+rVV10 its top is crossed far faster than this, and the rate is set by the escape of what leaves.", "reaction_energy_with_the_by_product_adsorbed_eV": {"r²SCAN+rVV10": -0.1, "rev-vdW-DF2": -0.06, "optB88-vdW": 0.03, "spread": "0.13 eV (130%)"}, "reaction_energy_with_the_by_product_in_the_gas_eV": {"r²SCAN+rVV10": 2.07, "rev-vdW-DF2": 1.68, "optB88-vdW": 1.92, "spread": "0.39 eV (19%)"}, "vibrations": "calculated", "log10_rate_per_molecule_per_second": {"r²SCAN+rVV10": [-3.8, 1.1, 4.4], "rev-vdW-DF2": [1.3, 5.2, 7.8], "optB88-vdW": [-0.5, 3.7, 6.5], "spread": [5.1, 4.1, 3.4]}, "notes_on_the_results": {"doubts": ["The layer is crowded, in that its weakest molecule gains 0.7 eV less than a lone one in r²SCAN+rVV10. Any one molecule's loss can relieve that, so a fast loss may only thin the layer.", "Its molecules also rest on the face by a fully bonded N, O or S. Scissions at that atom weren't searched, so the layer may go far sooner than this."]}}, "loss_by_H₂O": {"equation": "C₆H₁₅O₃Si* + H₂O → Si(nPr)(OMe)₃ + OH*", "doubts": ["Some of these results are doubtful; see the notes after them."], "reaction_energy_with_the_by_product_in_the_gas_eV": {"r²SCAN+rVV10": 0.65, "rev-vdW-DF2": 0.42, "optB88-vdW": 0.59, "spread": "0.23 eV (35%)"}, "vibrations": "calculated", "log10_rate_per_molecule_per_second": {"r²SCAN+rVV10": [-4.7, -3.5, -2.8], "rev-vdW-DF2": [-6.5, -5.0, -4.0], "optB88-vdW": [-6.3, -4.9, -3.9], "spread": [1.8, 1.5, 1.2]}, "notes_on_the_results": {"doubts": ["The layer is crowded, in that its weakest molecule gains 0.7 eV less than a lone one in r²SCAN+rVV10. Any one molecule's loss can relieve that, so a fast loss may only thin the layer."]}}}, "HfO₂": {"form": "a layer of SiC₅H₁₃O₂ from Si(nPr)(OMe)₃, held by Si–O bonds, in place of some of the face's H (Si(nPr)(OMe)₃ + H* → SiC₅H₁₃O₂* + CH₄O)", "molecules_in_the_cell": 3, "molecules_per_nm2": 2.5, "height_Å": 4.5, "bonds_to_the_face": {"Si–O": {"for_each_molecule": 1.0, "mean_Å": 1.61}, "O–Hf": {"for_each_molecule": 0.7, "mean_Å": 2.52}}, "hydrogen_bonds": {"the face's O–H to its O": {"for_each_molecule": 0.7, "mean_Å": 1.82}}, "share_of_the_face_hidden_from_above": 0.96, "widest_opening_from_above_Å": 1.4, "widest_opening_with_one_missing_Å": 4.1, "face's_protons_left_in_the_cell": {"O–H": 5}, "energy_of_adding_the_first_eV": {"r²SCAN+rVV10": -1.0, "rev-vdW-DF2": -0.85, "optB88-vdW": -1.1, "HSE06-D3(BJ)": -1.19, "ωB97M-V": -1.07, "spread": "0.34 eV (34%)"}, "loss_by_heat": {"equation": "C₅H₁₃O₃Si* + H* → C₅H₁₄O₃Si", "doubts": ["Some of these results are doubtful; see the notes after them."], "note": "In r²SCAN+rVV10 its top is crossed far faster than this, and the rate is set by the escape of what leaves.", "reaction_energy_with_the_by_product_adsorbed_eV": {"r²SCAN+rVV10": 1.12, "rev-vdW-DF2": 0.99, "optB88-vdW": 1.06, "HSE06-D3(BJ)": 1.07, "ωB97M-V": 1.21, "spread": "0.22 eV (20%)"}, "reaction_energy_with_the_by_product_in_the_gas_eV": {"r²SCAN+rVV10": 2.25, "rev-vdW-DF2": 1.91, "optB88-vdW": 2.3, "HSE06-D3(BJ)": 2.2, "ωB97M-V": 2.36, "spread": "0.45 eV (20%)"}, "vibrations": "calculated", "log10_rate_per_molecule_per_second": {"r²SCAN+rVV10": [-3.9, 1.1, 4.4], "rev-vdW-DF2": [0.2, 4.3, 6.5], "optB88-vdW": [-4.5, 0.5, 3.9], "HSE06-D3(BJ)": [-3.2, 1.6, 4.8], "ωB97M-V": [-5.2, 0.0, 3.4], "spread": [5.4, 4.3, 3.1]}, "notes_on_the_results": {"doubts": ["A stretch of its way has no located saddle, and a higher one may lie there.", "The layer is crowded, in that its weakest molecule gains 0.5 eV less than a lone one in r²SCAN+rVV10. Any one molecule's loss can relieve that, so a fast loss may only thin the layer."]}}, "loss_by_H₂O": {"equation": "C₅H₁₃O₃Si* + H₂O → C₅H₁₄O₃Si + OH*", "doubts": ["Some of these results are doubtful; see the notes after them."], "reaction_energy_with_the_by_product_in_the_gas_eV": {"r²SCAN+rVV10": 0.92, "rev-vdW-DF2": 0.76, "optB88-vdW": 1.06, "HSE06-D3(BJ)": 0.99, "ωB97M-V": 1.02, "spread": "0.30 eV (33%)"}, "vibrations": "calculated", "log10_rate_per_molecule_per_second": {"r²SCAN+rVV10": [-0.5, -0.1, 0.2], "rev-vdW-DF2": [-1.5, -0.9, -0.6], "optB88-vdW": [-1.6, -0.5, -0.2], "HSE06-D3(BJ)": [-1.9, -1.3, -0.9], "ωB97M-V": [-1.8, -1.2, -0.7], "spread": [1.4, 1.2, 1.1]}, "notes_on_the_results": {"doubts": ["The layer is crowded, in that its weakest molecule gains 0.5 eV less than a lone one in r²SCAN+rVV10. Any one molecule's loss can relieve that, so a fast loss may only thin the layer."]}}}}, "precursor_on_a_full_layer": {"Ru(0001)": {"note": "These take the layer as given, though r²SCAN+rVV10 doesn't show it to stay at 250 or 350 °C.", "cell": "1.57 nm², with 175 atoms in the slab and its layer, 2×2 k-points and a cutoff of 540 eV", "whole_molecule": {"held_by": "no bond or hydrogen bond, going by distances", "shortest_distances_Å": {"its H to an inhibitor's H": 2.22}, "height_of_its_Hf_above_the_undisturbed_layer's_highest_heavy_atom_Å": 2.2, "bader_charge_of_the_bound_molecule_e": 0.01, "binding_energy_eV": {"r²SCAN+rVV10": -0.79, "rev-vdW-DF2": -0.66, "optB88-vdW": -0.97, "spread": "0.31 eV (39%)"}, "vibrations": "estimated", "desorption": {"log10_prefactor_per_second_at_250_C": 19.1, "log10_rate_constant_per_second": {"r²SCAN+rVV10": [11.0, 12.6, "at once"], "rev-vdW-DF2": [12.6, "at once", "at once"], "optB88-vdW": [8.8, 10.8, 12.1], "spread": [3.8, null, null]}}}, "fastest_reaction_by_r²SCAN+rVV10_at_250_C": {"equation": "HfCp(NMe₂)₃ → C₁₁H₂₂HfN₃* + H*, by C–H scission", "doubts": ["Some of these results are doubtful; see the notes after them."], "sort": "scission of one of its C–H bonds", "lengths_at_its_top_Å": {"C–H, parting": 1.66}, "reaction_energy_eV": {"r²SCAN+rVV10": 0.3, "rev-vdW-DF2": 0.73, "optB88-vdW": 0.51, "spread": "0.43 eV (143%)"}, "vibrations": "estimated", "log10_prefactor_per_second_at_250_C": 10.9, "notes_on_the_results": {"doubts": ["By r²SCAN+rVV10 at 250 °C its H could return within a second, so its rate holds only if that H is carried off.", "Its saddle wasn't followed down to the reactants and the products.", "The search moved inhibitors by up to 2.4 Å across the face, and the energies include that. No barrier to those moves was calculated, so the layer may block more than this shows."]}}, "other_reactions": [{"equation": "HfCp(NMe₂)₃ → Hf(C₅H₅)(NMe₂)₂* + NMe₂*", "doubts": ["Some of these results are doubtful; see the notes after them."], "r²SCAN+rVV10": {"reaction_energy_eV": 1.26}, "notes_on_the_results": {"doubts": ["At 250 °C its product mostly falls back.", "Its product has a HfC₉H₁₇N₂ with no bond to the face or the layer. Whether that would stay wasn't calculated.", "The search moved inhibitors by up to 2.7 Å across the face, and the energies include that. No barrier to those moves was calculated, so the layer may block more than this shows."]}}, {"equation": "[C₆H₁₅O₃Si]* + HfCp(NMe₂)₃ → NMe₂* + [C₆H₁₅O₃Si]Hf(C₅H₅)(NMe₂)₂*, where the inhibitor's group is in square brackets", "doubts": ["Some of these results are doubtful; see the notes after them."], "r²SCAN+rVV10": {"reaction_energy_eV": 0.46}, "notes_on_the_results": {"doubts": ["At 250 °C its product mostly falls back.", "Its saddle wasn't followed down to the reactants and the products."]}}]}, "HfO₂": {"note": "These take the layer as given, though r²SCAN+rVV10 doesn't show it to stay at 250 or 350 °C.", "not_searched": ["The clean face's reaction O–H* + HfCp(NMe₂)₃ → O–Hf(NMe₂)₃* + CpH wasn't searched here.", "The clean face's reaction HfCp(NMe₂)₃ → Hf(C₅H₅)(NMe₂)₂* + NMe₂* wasn't searched here."], "whole_molecule": {"held_by": "no bond or hydrogen bond, going by distances", "shortest_distances_Å": {"its H to an inhibitor's H": 2.12}, "height_of_its_Hf_above_the_undisturbed_layer's_highest_heavy_atom_Å": 2.3, "bader_charge_of_the_bound_molecule_e": 0.0, "binding_energy_eV": {"r²SCAN+rVV10": -0.72, "rev-vdW-DF2": -0.61, "optB88-vdW": -0.93, "HSE06-D3(BJ)": -0.73, "ωB97M-V": -0.82, "spread": "0.32 eV (44%)"}, "vibrations": "estimated", "desorption": {"log10_rate_constant_per_second": {"r²SCAN+rVV10": [11.9, "at once", "at once"], "rev-vdW-DF2": ["at once", "at once", "at once"], "optB88-vdW": [9.4, 11.3, 12.5], "HSE06-D3(BJ)": [11.7, "at once", "at once"], "ωB97M-V": [10.6, 12.3, "at once"]}}}}}, "precursor_on_a_layer_with_one_molecule_missing": {"Ru(0001)": {"note": "These take the layer as given, though r²SCAN+rVV10 doesn't show it to stay at 250 or 350 °C.", "cell": "1.57 nm², with 150 atoms in the slab and its layer, 2×2 k-points and a cutoff of 540 eV", "not_searched": ["No further reaction was searched, since in the learned potential the precursor reacts freely with the face itself."], "whole_molecule": {"held_by": "bonding of its C to the face's Ru", "shortest_distances_Å": {"its C to the face's Ru": 2.17}, "height_of_its_Hf_above_the_undisturbed_layer's_highest_heavy_atom_Å": -1.0, "bader_charge_of_the_bound_molecule_e": -0.41, "binding_energy_eV": {"r²SCAN+rVV10": -2.0, "rev-vdW-DF2": -1.7, "optB88-vdW": -1.78, "spread": "0.30 eV (15%)"}, "vibrations": "estimated", "desorption": {"log10_prefactor_per_second_at_250_C": 20.7, "log10_rate_constant_per_second": {"r²SCAN+rVV10": [-3.7, 1.0, 4.1], "rev-vdW-DF2": [-0.1, 3.9, 6.6], "optB88-vdW": [-1.0, 3.2, 5.9], "spread": [3.6, 2.9, 2.5]}}}, "fastest_reaction_by_r²SCAN+rVV10_at_250_C": {"equation": "HfCp(NMe₂)₃ → C₁₁H₂₂HfN₃* + H*, by C–H scission", "doubts": ["Some of these results are doubtful; see the notes after them."], "sort": "scission of one of its C–H bonds", "lengths_at_its_top_Å": {"C–H, parting": 1.48}, "reaction_energy_eV": {"r²SCAN+rVV10": -2.19, "rev-vdW-DF2": -1.77, "optB88-vdW": -1.94, "spread": "0.42 eV (19%)"}, "vibrations": "estimated", "log10_prefactor_per_second_at_250_C": 14.0, "notes_on_the_results": {"doubts": ["By r²SCAN+rVV10 at 250 °C its H could return within a second, so its rate holds only if that H is carried off."]}}}, "HfO₂": {"note": "These take the layer as given, though r²SCAN+rVV10 doesn't show it to stay at 250 or 350 °C.", "not_searched": ["The clean face's reaction O–H* + HfCp(NMe₂)₃ → O–Hf(NMe₂)₃* + CpH wasn't searched here.", "The clean face's reaction HfCp(NMe₂)₃ → Hf(C₅H₅)(NMe₂)₂* + NMe₂* wasn't searched here."], "whole_molecule": {"held_by": "no bond or hydrogen bond, going by distances", "shortest_distances_Å": {"its C to an inhibitor's H": 2.66}, "height_of_its_Hf_above_the_undisturbed_layer's_highest_heavy_atom_Å": 0.8, "bader_charge_of_the_bound_molecule_e": 0.02, "binding_energy_eV": {"r²SCAN+rVV10": -1.06, "rev-vdW-DF2": -0.92, "optB88-vdW": -1.33, "HSE06-D3(BJ)": -1.13, "ωB97M-V": -1.18, "spread": "0.41 eV (39%)"}, "vibrations": "estimated", "desorption": {"log10_prefactor_per_second_at_250_C": 19.1, "log10_rate_constant_per_second": {"r²SCAN+rVV10": [7.8, 10.0, 11.4], "rev-vdW-DF2": [9.4, 11.3, 12.5], "optB88-vdW": [4.6, 7.4, 9.2], "HSE06-D3(BJ)": [6.9, 9.3, 10.8], "ωB97M-V": [6.3, 8.8, 10.4], "spread": [4.8, 3.9, 3.3]}}}, "fastest_reaction_by_r²SCAN+rVV10_at_250_C": {"equation": "O–H* + HfCp(NMe₂)₃ → O–Hf(C₅H₅)(NMe₂)₂* + HNMe₂", "doubts": ["Some of these results are doubtful; see the notes after them."], "sort": "exchange of its NMe₂ with the face's O–H", "lengths_at_its_top_Å": {"O–H, parting": 1.0, "H–N, forming": 1.72, "Hf–O, forming": 2.65}, "reaction_energy_with_the_by_product_in_the_gas_eV": {"r²SCAN+rVV10": -0.33, "rev-vdW-DF2": -0.18, "optB88-vdW": -0.58, "HSE06-D3(BJ)": -0.41, "ωB97M-V": -0.5, "spread": "0.40 eV (121%)"}, "desorption_barrier_of_the_by_product_eV": "The products lie under 0.1 eV higher apart than where the path ended, which may be a strained state.", "vibrations": "calculated and estimated", "log10_prefactor_per_second_at_250_C": 10.0, "notes_on_the_results": {"doubts": ["Other bonds changed too, or an inhibitor was pushed up, and the energies include that."]}}, "other_reactions": [{"equation": "O–[C₅H₁₃O₂Si]* + HfCp(NMe₂)₃ → O–Hf(C₅H₅)(NMe₂)₂* + [C₅H₁₃O₂Si]NMe₂*, where the inhibitor's group is in square brackets", "doubts": ["Its way in between the inhibitors wasn't followed all the way from the gas, and may have a higher point.", "Some of these results are doubtful; see the notes after them."], "r²SCAN+rVV10": {"reaction_energy_eV": -0.05}, "notes_on_the_results": {"doubts": ["At 250 °C its product mostly falls back.", "Its saddle wasn't followed down to the reactants and the products.", "Other bonds changed too, or an inhibitor was pushed up, and the energies include that."]}}]}}, "comparison": {"about": "These are calculated steps on ideal slabs, and no forecast of whether or where a film grows, even where the methods agree. A rule that we built on such steps called 22 of 50 published cases of selective deposition rightly (44%), where always saying “no selectivity” gets 25. What follows comes from the same states as the rates above. The precursor's uptake is how often an empty site gains it for at least a second. Where the bound molecule stays that long, every collision is assumed to count, less any that a calculated saddle before that state turns back. Otherwise it's the collisions times the chance of its likeliest reaction that leaves its central atom there. It has a range where a product can fall back or carry that atom off, or where the whole molecule, if it ignored its neighbours, would fill most sites but leaves within a second, as the further step that uses that state up takes a second or no time. Where r²SCAN+rVV10 has a by-product leave within that second, its calculated exit is the further step, and gives no range. By our own criterion the inhibitor stays where a lone molecule takes the layer's form within 100 s at 100 Pa, and then can't return to the gas within a second. A form that loses an H to a metal, or an acidic one to a bare metallic nitride's N or a metal's adsorbed O (whose hop to the metal is assumed), stays instead unless it's over 0.2 eV uphill in free energy, with that H adsorbed or gone as H₂ at 0.1 Pa, and always where we lack the H's energy. The layer is then taken to be complete, unless heat removes one of its molecules, or takes one over the top of a scission on a metal (other than a β hydrogen's), within a second, which may only thin it, and the precursor then has no rate. Nor has it where a form that wouldn't last crosses such a top, or loses one of two fragments other than H, sooner than it returns to the gas. Otherwise, where no form stays the surface is taken to be clean, though a few molecules may still break there, and where only another form does, whose layer wasn't calculated, the precursor has no rate. A layer is full by our own cut-off on what a further molecule gains, and a missing molecule's site is as it was before the inhibitor came. Further bonds, cross-links and reactions of a molecule's leftover ligands are left out, and only a few sorts of loss were searched. A form that has given off a by-product is assumed not to return, though on a hydroxylated oxide it might, by taking a neighbouring OH's proton.", "the_inhibitor's_fate": {"Ru(0001)": {"note": "These leave out a possible way of decomposing, which wasn't searched.", "r²SCAN+rVV10": ["stays but loses a further H", "thins or decomposes", "thins or decomposes"], "rev-vdW-DF2": ["thins or decomposes", "thins or decomposes", "thins or decomposes"], "optB88-vdW": ["stays but loses a further H", "thins or decomposes", "thins or decomposes"]}, "HfO₂": {"r²SCAN+rVV10": ["stays", "thins or decomposes", "thins or decomposes"], "rev-vdW-DF2": ["thins or decomposes", "thins or decomposes", "thins or decomposes"], "optB88-vdW": ["stays", "thins or decomposes", "thins or decomposes"], "HSE06-D3(BJ)": ["stays", "thins or decomposes", "thins or decomposes"], "ωB97M-V": ["stays", "stays", "thins or decomposes"]}}, "log10_of_the_precursor's_uptake_on_Ru(0001)_over_that_on_HfO₂": {"without the inhibitor": {"r²SCAN+rVV10": [0.0, 0.0, 0.0], "rev-vdW-DF2": [0.0, 0.0, 0.3], "optB88-vdW": [0.0, 0.0, 0.0], "spread": [0.0, 0.0, 0.3]}}, "at_250_C": {"the inhibitor": "By r²SCAN+rVV10, on Ru(0001) the inhibitor thins or decomposes, and on HfO₂ it thins or decomposes. On Ru(0001) heat removes a better-held molecule of the layer in about 10^-1 s (C₆H₁₅O₃Si* → C₆H₁₄O₃Si + H*, +2.1 eV), which may only thin it, as it's crowded. What that leaves can differ from the calculated gap. On HfO₂ heat removes a better-held molecule of the layer in very roughly 10^-1 s (C₅H₁₃O₃Si* + H* → C₅H₁₄O₃Si, +2.2 eV), which may only thin it, as it's crowded. What that leaves can differ from the calculated gap. On HfO₂ H₂O removes a better-held molecule of the layer in about 10^0 s (C₅H₁₃O₃Si* + H₂O → C₅H₁₄O₃Si + OH*, +0.9 eV), which may only thin it, as it's crowded. What that leaves can differ from the calculated gap. By ωB97M-V, on HfO₂ it stays.", "without the inhibitor": "By r²SCAN+rVV10, on Ru(0001) the precursor binds by 3.5 eV and stays, and is assumed to be taken up at every collision, which is an upper limit, as any barrier on its way in is left out. On HfO₂ the precursor is taken up by reacting (O–H* + HfCp(NMe₂)₃ → O–Hf(C₅H₅)(NMe₂)₂* + HNMe₂), at about 10^4 s⁻¹. Its calculated uptake is within tenfold on the two by all 3 methods. It's over 1 s⁻¹ on both by all 3 methods."}}}